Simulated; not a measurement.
{"formula": "Pd6PtAu5", "space_group": "Immm", "property": "orbital make-up of the electronic states", "method": {"name": "r²SCAN, with Löwdin's projections of the states", "program": "our DFT code", "known_error": "In our tests on 61 crystals, our DFT code and VASP agreed within 0.05 eV on a centre and 1 point on a share nine times in ten, but another choice of orbitals often changes a share by 10 to 60% of itself, and typically moves a centre by 0.1 eV, or by 0.3 for an early metal's d and 0.7 for a metal's p."}, "notes": ["Our DFT code projects the states on free atoms' orbitals, made orthogonal by Löwdin's method, and our own script averages over energy, so counts and shares are approximate.", "A shell's centre is the mean energy of the middle 80% of its filled states, over all its element's atoms, and its marks are the means around their 10% and 90% points. Its count includes its share of the bonds, so a formally empty shell has one too.", "Energies are from the Fermi level, and states are counted down to −12 eV. A shell may have gaps between its marks, so its centre is a mean and needn't be a level. Weight in a distant band can pull a mark far out, and the centre too.", "Densities of states are of both spins, and are converged to about 5%, except beside narrow peaks and in dips. Those at the Fermi level are averaged over about 0.1 eV, so beside a steep edge they take in its tail.", "The rest of the states lies in shells that aren't named, such as most elements' outer s, or in no orbital, as between the atoms. Most metals' empty p shells aren't projected on, so their neighbours' counts and shares take in part of that weight.", "These states are calculated without spin–orbit coupling, which would split Au 5d and Pt 5d."], "values": {"filled_shells": {"Pd 4d": {"electrons_per_atom": 9.4, "centre_eV": -2.14, "lower_mark_eV": -4.8, "upper_mark_eV": -0.5}, "Pt 5d": {"electrons_per_atom": 9.0, "centre_eV": -2.56, "lower_mark_eV": -5.1, "upper_mark_eV": -0.4}, "Au 5d": {"electrons_per_atom": 9.7, "centre_eV": -3.98, "lower_mark_eV": -5.6, "upper_mark_eV": -1.3}}, "states_at_the_fermi_level_per_eV_per_atom": 0.91, "mean_states_per_eV_per_atom_in_ranges_from_the_fermi_level": {"−1.5 to 0 eV": 1.77, "−0.3 to 0 eV": 1.35, "0 to 0.3 eV": 0.56, "0 to 1.5 eV": 0.33}, "shares_at_the_fermi_level_percent": {"Pd 4d": 64, "Pt 5d": 17, "Au 5d": 10, "the rest": 10}, "states_at_the_fermi_level_per_eV_per_atom_of_its_element": {"Pd 4d": 1.15, "Pt 5d": 1.81, "Au 5d": 0.22}}, "structure": {"cell": {"a": 4, "b": 7.93, "c": 12.088}, "sites": [["Pd", "4g", 0, 0.2451, 0], ["Pd", "8l", 0, 0.2518, 0.3342], ["Pt", "2b", 0, 0.5, 0.5], ["Au", "2c", 0.5, 0.5, 0], ["Au", "4i", 0, 0, 0.1664], ["Au", "4j", 0.5, 0, 0.334]], "relaxed_in": "r²SCAN", "starting_structure": "a calculated one from the Alexandria database"}, "ground_state": {"method": "r²SCAN", "program": "our DFT code", "energy_above_hull_meV_per_atom": 30, "magnetic_order": "none"}, "notes_on_the_results": {"notes": ["Within 1.5 eV of the Fermi level the density of states, per eV and atom and averaged over about 0.1 eV, is highest (2.02) at −0.55 eV. Within 1.5 eV of the Fermi level it is lowest (0.23) at the upper end of that range."]}, "run_times": {"this_property": ["Our DFT code, r²SCAN single point with density of states (12 atoms, 10×10×10 k-mesh, 18×18×18 k-mesh for the density of states): 1.8 min on 16 vCPUs (Intel Xeon)."]}}